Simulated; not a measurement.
{"formula": "Ag3PtF8", "space_group": "C222", "property": "magnetocrystalline anisotropy and orbital moments", "method": {"name": "r²SCAN with spin–orbit coupling, by second variation with a local stand-in for r²SCAN's exchange–correlation kernel in the spins' response", "program": "dft", "known_error": "On 20 ferromagnetic metals in our tests, given their measured structures and orders, it had the measured easy direction for 15 and the anisotropy constant within a factor of two for 10, but another order can reverse its sign."}, "notes": ["These values belong to the calculated collinear order, which may well not be the real one, and another order would have others.", "The finest k-mesh has 2,400 points, with 121 empty bands and a smearing of 0.1 eV.", "An element's sites are numbered as they come in the structure.", "The remaining notes are on the crystal's structure and ground state.", "Without a U, r²SCAN can turn an insulating oxide or halide with moments into a metal.", "r²SCAN can give a metal moments that are too large, or that the real one lacks, and can choose the wrong order."], "caution": "The crystal's structure or ground state is in some doubt; see the notes after the results.", "values": {"anisotropy_constant_MJ_per_m3": null}, "structure": {"cell": {"a": 5.595, "b": 10.814, "c": 6.954}, "sites": [["Ag", "2a", 0, 0, 0], ["Ag", "4k", 0.25, 0.25, 0.7601], ["Pt", "2d", 0, 0, 0.5], ["F", "4g", 0, 0.1947, 0], ["F", "4h", 0, 0.1806, 0.5], ["F", "8l", 0.2348, 0.0045, 0.7053]], "relaxed_in": "r²SCAN", "starting_structure": "a calculated one from the Alexandria database"}, "ground_state": {"method": "r²SCAN", "program": "dft", "energy_above_hull_meV_per_atom": 59, "magnetic_order": "ferromagnetic", "kind_of_order_is_decided_in_this_method": false}, "notes_on_the_results": {"notes": ["None of the figures below is given as a value, since it is an oxide or a halide that comes out as a metal, which is often false and then spoils the anisotropy.", "Spin–orbit coupling is added to the collinear state by second variation. In r²SCAN the spin moments within atomic spheres are Ag1 0.33, Ag2 0.12, F1 0.11 μB. The net spin moment gives μ₀M = 0.05 T.", "The easiest direction comes out as c. Spins along b cost 0.121 meV per magnetic atom more, and along a, the hardest, 0.796. The barrier between the first two is K = 0.092 MJ/m³, to within about 0.135 from the k-points and their smearing.", "Orbital moments within atomic spheres, in second variation, with the spins along c and then along b, and positive where parallel to the atom's spin: Ag1 0.086 and 0.010; Ag2 0.023 and 0.049; Pt 0.001 and −0.010; F1 −0.011 and −0.003; F3 0.001 and 0.002 μB.", "The remaining notes are on the crystal's structure and ground state.", "The magnetic order is undecided, since the lowest states are too close to rank with confidence.", "The ground state's Fermi level lies about 0.3 eV below a gap of about 1.5 eV, with 1 hole between them for every 12 atoms."]}, "run_times": {"this_property": ["r²SCAN single point with force-theorem magnetic anisotropy, 2 runs (12 atoms, 300 k-points, spin-polarised): 95 s and 5.2 min (2,400-point k-mesh for the non-self-consistent bands) on 16 vCPUs (AMD EPYC).", "pymatgen, Ewald sums of magnetic dipoles: 1 s on 4 vCPUs (AMD EPYC).", "Together these used 1.8 vCPU-hours."]}}